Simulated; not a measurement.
{"formula": "Sr2Pt3Au4", "space_group": "Fmmm", "property": "orbital make-up of the electronic states", "method": {"name": "r²SCAN, with Löwdin's projections of the states", "program": "our DFT code", "known_error": "In our tests on 61 crystals, our DFT code and VASP agreed within 0.05 eV on a centre and 1 point on a share nine times in ten, but another choice of orbitals often changes a share by 10 to 60% of itself, and typically moves a centre by 0.1 eV, or by 0.3 for an early metal's d and 0.7 for a metal's p."}, "notes": ["Our DFT code projects the states on free atoms' orbitals, made orthogonal by Löwdin's method, and our own script averages over energy, so counts and shares are approximate.", "A shell's centre is the mean energy of the middle 80% of its filled states, over all its element's atoms, and its marks are the means around their 10% and 90% points. Its count includes its share of the bonds, so a formally empty shell has one too.", "Energies are from the Fermi level, and states are counted down to −12 eV. A shell may have gaps between its marks, so its centre is a mean and needn't be a level. Weight in a distant band can pull a mark far out, and the centre too.", "Densities of states are of both spins, and are converged to about 5%, except beside narrow peaks and in dips. Those at the Fermi level are averaged over about 0.1 eV, so beside a steep edge they take in its tail.", "The rest of the states lies in shells that aren't named, such as most elements' outer s, or in no orbital, as between the atoms. Most metals' empty p shells aren't projected on, so their neighbours' counts and shares take in part of that weight.", "The empty d shell of Sr is projected on for the shares, and not for the counts.", "The d shell of Sr is wide enough to take in part of the neighbours' states, so its weight at the Fermi level can be too high.", "These states are calculated without spin–orbit coupling, which would split Au 5d and Pt 5d."], "structure": {"cell": {"a": 5.498, "b": 9.447, "c": 13.953}, "sites": [["Sr", "8i", 0, 0, 0.3712], ["Pt", "4a", 0, 0, 0], ["Pt", "8e", 0.25, 0.25, 0], ["Au", "16m", 0, 0.1667, 0.1694]], "relaxed_in": "r²SCAN", "starting_structure": "a calculated one from the Alexandria database"}, "values": {"filled_shells": {"Pt 5d": {"electrons_per_atom": 9.2, "centre_eV": -2.83, "lower_mark_eV": -5.3, "upper_mark_eV": -0.9}, "Au 5d": {"electrons_per_atom": 9.8, "centre_eV": -4.18, "lower_mark_eV": -5.5, "upper_mark_eV": -2.4}}, "states_at_the_fermi_level_per_eV_per_atom": 0.28, "mean_states_per_eV_per_atom_in_ranges_from_the_fermi_level": {"−1.5 to 0 eV": 0.67, "−0.3 to 0 eV": 0.32, "0 to 0.3 eV": 0.28, "0 to 1.5 eV": 0.3}, "shares_at_the_fermi_level_percent": {"Pt 5d": 40, "Sr 4d": 16, "Au 5d": 10, "the rest": 34}, "states_at_the_fermi_level_per_eV_per_atom_of_its_element": {"Sr 4d": 0.2, "Pt 5d": 0.33, "Au 5d": 0.059}}, "ground_state": {"method": "r²SCAN", "program": "our DFT code", "energy_above_hull_meV_per_atom": 27, "magnetic_order": "none"}, "notes_on_the_results": {"notes": ["Within 1.5 eV of the Fermi level the density of states, per eV and atom and averaged over about 0.1 eV, is highest (1.31) at −0.85 eV. Within 1.5 eV of the Fermi level it is lowest (0.25) at +1.45 eV."]}, "run_times": {"this_property": ["Our DFT code, r²SCAN single point with density of states, 2 runs (9 atoms, 8×8×8 k-mesh, 15×15×15 k-mesh for the density of states): 42 to 43 s each on 16 vCPUs (AMD EPYC).", "Of these, the runs added for the analysis of the shells (methods run: r²SCAN) used 11 vCPU-minutes.", "Of these, the runs added for the analysis of the Fermi level (methods run: r²SCAN) used 11 vCPU-minutes.", "A calculation may also rest on runs that weren't added for it."]}}